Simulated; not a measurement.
{"formula": "BaPd5As3", "space_group": "Cmcm", "property": "Bader charges", "method": {"name": "r²SCAN, with Bader's analysis of the density", "program": "our DFT code", "known_error": "In our tests on over 100 crystals, our DFT code's and VASP's mean charges of an element differed by 0.01 e in the median, and by about 0.3 e at most, in perchlorates, where our DFT code's match a calculation with all the electrons."}, "notes": ["Sites are numbered by element in the order of the structure's list, and are given only where an element's atoms differ by 0.05 e or more.", "A Bader charge is not an oxidation state: in a salt it's usually smaller, and in an alloy it also counts how the atoms share the space.", "Our own script averages the atoms' charges, and gives any maximum of the density on a bond between two like atoms of a non-metal or metalloid to those atoms.", "Electrons between the atoms, as in an electride, count as an atom's unless the density has a maximum there."], "values": {"mean_charges_e": {"Ba": 1.35, "Pd": -0.17, "As": -0.17}, "charges_of_unlike_sites_e": {"Pd1": -0.13, "Pd2": -0.17, "Pd3": -0.19}, "mean_basin_volumes_Å3": {"Ba": 26.1, "Pd": 17.8, "As": 18.5}}, "structure": {"cell": {"a": 4.001, "b": 13.169, "c": 12.966}, "sites": [["Ba", "4c", 0, 0.1542, 0.25], ["Pd", "4a", 0, 0, 0], ["Pd", "8f", 0, 0.2016, 0.5675], ["Pd", "8f", 0, 0.4412, 0.1453], ["As", "4c", 0, 0.8766, 0.25], ["As", "8f", 0, 0.3835, 0.5399]], "relaxed_in": "r²SCAN", "starting_structure": "a calculated one from the Alexandria database"}, "ground_state": {"method": "r²SCAN", "program": "our DFT code", "energy_above_hull_meV_per_atom": 0, "magnetic_order": "none"}, "run_times": {"this_property": ["Our DFT code, r²SCAN single point with Bader charges (18 atoms, 288 k-points): 54 s on 16 vCPUs (Intel Xeon)."]}}